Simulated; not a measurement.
{"formula": "Mg2MnPd8", "space_group": "C2/m", "property": "magnetic ground state among collinear orders", "method": {"name": "r²SCAN", "program": "dft", "known_error": "On metals of V to Ni other than oxides and halides in our tests, it told rightly whether a magnet has a net moment or is an antiferromagnet in 82 of 96, made strong magnets' net moments 14% too large on average, and gave moments to 13 of 22 that have no magnetic order. Its competing phases and elements may have used any of our builds. Put on one zero, their energies agreed within 0.13 meV per atom in nine of ten, but about one magnetic run in fifty ended in another state."}, "notes": ["The moments are spins alone, and a site's is that within a sphere whose radius is about 0.4 of its atom's shortest bond.", "A label such as Pd2 counts that element's sites, in the structure's order.", "Plain r²SCAN's moments in the antiferromagnetic metals that we tested were about right where the measured ones are large, but 1 to 2 μB too high where those are about 2 μB or less. Plain r²SCAN also gives moments, small or large, to many metals that have no magnetic order."], "caution": "Some of these results are doubtful; see the notes after them.", "values": {"magnetic_order": "antiferromagnetic", "kind_of_order_is_decided_in_this_method": true, "net_moment_μB_per_formula_unit": 0.0, "site_moments_μB": {"Mn": [4.21, -4.21], "Pd2": [0.06, -0.06], "Pd3": [0.05, -0.05], "Pd4": [0.05, -0.05]}, "list_of_orders": [{"order": "the ground state's order (spins opposed in none of the Mn–Mn pairs at 4.01 Å, all at 6.21 Å and none at 7.26 Å)", "energy_meV_per_magnetic_atom": -14.0}, {"order": "spins opposed in none of the Mn–Mn pairs at 4.01 Å, all at 6.21 Å and all at 7.26 Å", "energy_meV_per_magnetic_atom": -12.1}, {"order": "spins opposed in all of the Mn–Mn pairs at 4.01 Å, none at 6.21 Å and half at 7.26 Å", "energy_meV_per_magnetic_atom": -7.1}, {"order": "spins opposed in all of the Mn–Mn pairs at 4.01 Å, all at 6.21 Å and half at 7.26 Å", "energy_meV_per_magnetic_atom": -6.7}, {"order": "parallel spins", "energy_meV_per_magnetic_atom": 0}]}, "structure": {"cell": {"a": 13.966, "b": 4.008, "c": 6.209, "beta": 106.37}, "sites": [["Mg", "4i", 0.2768, 0, 0.3475], ["Mn", "2a", 0, 0, 0], ["Pd", "4i", 0.0946, 0, 0.4544], ["Pd", "4i", 0.1782, 0, 0.9115], ["Pd", "4i", 0.3598, 0, 0.8134], ["Pd", "4i", 0.4583, 0, 0.2725]], "relaxed_in": "r²SCAN", "starting_structure": "a calculated one from the Alexandria database"}, "ground_state": {"method": "r²SCAN", "program": "dft", "energy_above_hull_meV_per_atom": 22}, "notes_on_the_results": {"notes": ["By their coarse meshes of k-points, the list's energies can be several meV off.", "Spins are parallel out to 4.01 Å, and opposed in all of the Mn–Mn pairs at 6.21 Å and in none at 7.26 Å. The spins form alternating (001) layers, 6.0 Å apart.", "This is the lowest state found from six collinear starts. The list's distances and energies, per Mn, are from rougher runs with fewer k-points, on the structure relaxed from parallel spins. With the two compared states relaxed and with the full k-points, this state lies 15.4 meV per Mn below parallel spins. The list leaves out further states, from −1.0 up."]}}